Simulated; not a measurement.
{"formula": "TlSbP2S6", "space_group": "P2_1", "property": "point defect", "of": {"defect": "S vacancy", "site": ["S", "2a", 0.0897, 0.6964, 0.2291]}, "method": {"name": "DD-RSH-CAM supercell at one k-point, with the atoms held where r²SCAN+rVV10 left them after a search in PBEsol, and corrected for its size", "program": "VASP 6.6.1, with our DFT code for the band gap and the permittivities, and pydefect 0.10.1 for the correction", "known_error": "Seven anion vacancies' levels were 0.2 eV from measured ones on average."}, "notes": ["The remaining notes are on the crystal's structure and ground state.", "The gap in r²SCAN+rVV10 is typically 20 to 30% too narrow, by our tests."], "caution": "Some of these results are doubtful; see the notes after them.", "structure": {"cell": {"a": 6.592, "b": 7.667, "c": 9.597, "beta": 91.13}, "sites": [["Tl", "2a", 0.1898, 0, 0.006], ["Sb", "2a", 0.3159, 0.7119, 0.4834], ["P", "2a", 0.1939, 0.2917, 0.3259], ["P", "2a", 0.3002, 0.5106, 0.1916], ["S", "2a", 0.0707, 0.7062, 0.7529], ["S", "2a", 0.0897, 0.6964, 0.2291], ["S", "2a", 0.1683, 0.4069, 0.5206], ["S", "2a", 0.3309, 0.4247, 0.0003], ["S", "2a", 0.4123, 0.1014, 0.3245], ["S", "2a", 0.441, 0.0863, 0.6991]], "relaxed_in": "r²SCAN+rVV10", "starting_structure": "a calculated one from the Materials Project"}, "values": {"host_band_gap_eV": 2.92, "stable_charges": [2, 0, -2], "further_charges_may_be_stable": true, "transition_levels": [{"charges": "+2/0", "above_valence_band_eV": 0.82, "below_conduction_band_eV": 2.1}, {"charges": "0/-2", "above_valence_band_eV": 2.35, "below_conduction_band_eV": 0.57}]}, "ground_state": {"method": "r²SCAN+rVV10", "program": "our DFT code", "energy_above_hull_meV_per_atom": 0, "magnetic_order": "none"}, "notes_on_the_results": {"notes": ["Charges from +4 to −2 were calculated, in a supercell of 60 atoms whose images lie 10.1 Å apart. There, at one mean-value k-point, away from Γ, VASP relaxed 14 defect structures with PBEsol, and then, with r²SCAN+rVV10, the best at each charge that the defect held. A relaxation stops, often at its first step in the second functional, once it is predicted to gain under 4 meV more in the first or 8 meV in the second, and that gain is counted. One that runs out of steps may have up to 50 meV left. The size correction (after Kumagai and Oba) uses a static permittivity of 13 to 24 by axis. Of three sites it is on the one that is lowest at a charge of +2, by 0.38 and 0.49 eV in PBEsol. Its other charges were started only there, and on another site its levels may differ. Of the six sites that S has, only three were calculated.", "VASP then ran DD-RSH-CAM on five of the defect's structures and on the perfect cell, with the atoms held. Those are the states that were stable in r²SCAN or might become so, and the hybrid hasn't tested any other charge. The valence-band top is the perfect cell's highest level, moved by r²SCAN's step from its k-point to the true top, and the gap of 2.9 eV is DD-RSH-CAM's by our DFT code. These values leave out spin–orbit coupling, which narrows the ground state's gap by 0.06 eV. DD-RSH-CAM's share of exact exchange falls from 100% at short range to 15% at long range, which is the inverse of the crystal's electronic permittivity, and is half way between at 0.4 Å.", "As the Fermi level rises through the gap, the defect's charge goes from +2 to 0, then −2. (+2/0) lies 0.82 eV above the valence-band top and 2.10 eV below the conduction-band bottom. It takes more than one electron at once, but there the charge +1 lies 0.01 eV higher, so near that a negative U isn't shown. (0/−2) lies 2.35 eV above the valence-band top and 0.57 eV below the conduction-band bottom. It takes more than one electron at once, but there the charge −1 lies 0.01 eV higher, so near that a negative U isn't shown.", "Counting from the valence-band top, the study from r²SCAN+rVV10's energies, in HSE06's gap of 2.6 eV, has (+2/+1) at 0.63 eV; (+1/0) at 0.66 eV; (0/−1) at 2.11 eV; (−1/−2) at 2.16 eV. That puts (+2/+1) 2.00 eV, (+1/0) 1.98 eV, (0/−1) 0.52 eV and (−1/−2) 0.47 eV below HSE06's conduction-band bottom.", "At a charge of +2, its nearest P (at first 2.03 Å away) moves about 0.4 Å outwards. At a charge of 0, its nearest P (at first 2.03 Å away) moves about 0.3 Å inwards. At a charge of −2, its nearest P (at first 2.03 Å away) moves about 0.15 Å inwards.", "In the study in r²SCAN, the last electron at a charge of −2 is bound hardly more deeply, if at all, than one that traps itself in the perfect crystal, which gains 0.40 eV with its self-interaction avoided. So it may belong or pass to the host, and that charge may not be stable."]}, "run_times": {"this_property": ["Our DFT code, r²SCAN DFPT permittivity and Born charges with their ground state (20 atoms, 36 k-points, further k-points of its own for the field's response): 11 min on 4 vCPUs (AMD EPYC 7R43).", "Our DFT code, RPA@r²SCAN dielectric matrix at one q-point with its ground state (20 atoms, 2 k-points, 2,023 empty bands, 150 eV screening cutoff): 2.7 min on 16 vCPUs (Intel Xeon).", "Our DFT code, DD-RSH-CAM single point (20 atoms, 24 k-points): 2.6 min on 32 vCPUs (Intel Xeon).", "Our DFT code, DD-RSH-CAM's screened stand-in single point with band energies (20 atoms, 24 k-points, bands at 3 k-points): 2.4 min on 32 vCPUs (Intel Xeon).", "Our DFT code, r²SCAN single point (20 atoms, 24 k-points): 18 s on 4 vCPUs (AMD EPYC).", "Our DFT code, r²SCAN single point (20 atoms, 80 k-points): 13 s on 16 vCPUs (AMD EPYC).", "Our DFT code, r²SCAN single point with band energies, 3 runs (20 atoms, 24 k-points): from 12 s (bands at 20 k-points) to 23 s (bands at 74 k-points) on 16 vCPUs (AMD EPYC), summing to 51 s.", "Our DFT code, HSE06 single point with band energies (20 atoms, 24 k-points, bands at 3 k-points): 1.8 min on 32 vCPUs (Intel Xeon).", "Our DFT code, r²SCAN single point with band energies (20 atoms, 36 k-points, bands at 4 k-points): 36 s on 4 vCPUs (Intel Xeon).", "Our DFT code, r²SCAN DFPT Γ-point phonons, permittivity and Born charges with their ground state (20 atoms, 36 k-points, further k-points of its own for the field's response): 67 s on 16 vCPUs (AMD EPYC).", "pydefect, finite-size charge corrections, 21 runs: 2 to 4 s each on 4 vCPUs, summing to 47 s.", "Its runs, timed or not, include those on the perfect crystal, and the semilocal search for the defect's structures."]}}